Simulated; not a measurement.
{"title": "A matched pair for the selective deposition of Mo: MoO₂Cl₂, with no inhibitor, on Cu(100) and on HfO₂", "precursor": "MoO₂Cl₂ [dichlorodioxomolybdenum]", "co-reactant": "H₂ [hydrogen]", "series": ["Selective deposition: MoO₂Cl₂ [dichlorodioxomolybdenum], with no inhibitor, on two surfaces. The first is each member in turn, and the second is amorphous HfO₂ with 6.7 OH per nm²"], "method": "Plane-wave PAW DFT, on periodic slabs. Learned potentials quenched any glass and proposed the poses and paths, and r²SCAN+rVV10 refined the lowest, so it gives the structures, bond lengths and charges. The other functionals' energies are single points on those structures, with hybrids only where the slab has a gap. A lower pose or path may exist, and only a few sorts of first reaction were searched.", "known_errors": "Such calculations failed our test of whether they predict a measured selectivity. A kinetic rule, which we fixed beforehand, turned their energies into a call of growth on one surface, on the other, or with no selectivity. It was right for 22 of 50 published cases (44%), where always saying “no selectivity” is right for 25. Of the 25 selective cases it got 6 and had 3 backwards, and it called 9 of the other 25 selective. Where all the functionals agreed it was right for 19 of 38. On 24 further cases it got 11, as does that same guess. This tests the slabs, the energies and that rule together, and says nothing of any one energy's accuracy. The simpler comparisons of rates that are given here weren't tested themselves, and neither they nor the methods' agreement should be read as a forecast of whether or where a film grows. Each surface is one small, ideal patch, which is taken to stay as it is. A rate is that of the most reactive site that was found, however scarce, so a face with few such sites can seem as reactive as one with many. Steps, grain boundaries, dirt, later reactions, the precursor's decomposition in the gas and the growth of nuclei are left out, so a ratio of first steps' rates isn't a film's selectivity. This method's transition states missed our check against measurements: r²SCAN+rVV10 put 18 of 19, mostly of small molecules on silicon and metals, lower against the gas than experiments do, and was off by 0.38 eV on average (76% of their mean size, or 3.7 decades in a rate at 250 °C), and rev-vdW-DF2 by 0.30 eV (59%). A second check judged r²SCAN+rVV10's mean errors by pass marks that we fixed beforehand. Its measurements are mostly of small molecules, and its desorptions mostly of weakly bound ones, near 200 K. The 55 free-energy barriers to desorption from metals were 22% off, mostly too high, which passes, but is no better than guessing one value for all (rev-vdW-DF2 was 30% off, mostly too low, and misses). Without Au and Ag r²SCAN+rVV10's error is 32%, which would miss. The 31 on bare oxides and graphite were 18% off, which passes (rev-vdW-DF2 was 29% off, and misses). The 20 prefactors of desorption were 1.5 decades off, mostly too high, which only just passes, but is no better than guessing one value for all. The 16 free-energy barriers to a first reaction on metals were 26% off, mostly too low, which misses (rev-vdW-DF2 was 26% off, mostly too low, and misses). The 14 free-energy barriers to a layer's decomposition on metals were 51% off, mostly too high, which misses, and is no better than guessing one value for all (rev-vdW-DF2 was 50% off, and misses). The worst was four times too high, in a perfect layer that left its fragments no free site, and 3 more layers gave no value. The 10 chances that a precursor reacts at a collision were 4.2 decades off, too high in 8, which misses, and is no better than guessing one value for all (rev-vdW-DF2 was 4.0 decades off, too high in 8, and misses). About half of those references are our estimates from the dose that saturates a face, whereas the calculation is for its best site. The 12 chances that H₂ or CH₄ reacts at a collision with a metal were 1.6 decades off, too high in 12, which passes (rev-vdW-DF2 was 1.0 decades off, too high in 10, and passes). The 43 full layers' densities were 27% off, which misses. On metals the outcome was right for 42 of 43 molecules that react on heating, and 18 of 27 that leave whole, which misses. Another 5 of its slowest cases hadn't ended. No rate was checked for a precursor of Mo, Ru or Hf, on a native oxide, or for any precursor on a layer.", "definitions": "Energies are electronic ones, in eV, with no zero-point term. A binding energy, a top and a reaction energy count from the surface and the molecule apart, and are negative where they lie lower. A reaction's top is its highest saddle, or what stands in for one, and its products may lie higher still. Its barrier is that top above the whole molecule's bound state, as it's given. No barrier was searched between that state and the gas or a path's start, so the desorption barrier is taken as the binding's size. A reaction's values are those of the site where its path was followed, and its product may lie lower at another. A table of the fastest reaction's rates takes each method's own fastest at each temperature. A star marks what is bound to the surface, and ·H a molecule or ligand that has taken up a hydrogen.", "rates": {"about": "Rates are by transition-state theory, from each named method's energies on r²SCAN+rVV10's structures, with a value for each temperature. The spread is the range of the methods' logarithms. rev-vdW-DF2 and optB88-vdW are close kin, so their agreement shows little. Gases are ideal, with their translation, rigid rotation, symmetry number and spin. Calculated vibrations are r²SCAN+rVV10's harmonic ones, of the whole molecule and of the surface's light atoms that it engages. A small imaginary one counts as real, and any under 50 cm⁻¹ is raised to that. Estimated vibrations come from a rule of ours, which turns a gas's rigid motions into soft vibrations and is fitted to calculated ones, so their prefactors are only typical ones. On 919 calculated states, most of them outside that fit, it misses the free energy's thermal part by 12% on average (about 13-fold in a rate at 280 °C), and by far more with bulky ligands, so it's shifted to match a like calculated state where there is one. Where H₂ meets a precursor's fragment, the estimate for a top or an added product is instead the median of the like calculated ones, which misses those by 7% on average. Every site is taken to cover 0.2 nm², to match the calculated one, to ignore its neighbours and to trap each molecule that strikes it while it's empty. Desorption follows from that by detailed balance. “At once” marks a constant over kT/h, about 10¹³ s⁻¹, where this theory fails and no spread is given. A reaction's rate is how fast an unreacted site is converted for good, if that were its only reaction. A product can fall back until its by-product leaves, or until a further step uses it up, which is assumed to take a second. Only the time that a site spends unreacted is counted, so a rate can exceed that step's. An H atom that splits off an arriving molecule on a metal is assumed not to return. The rate includes the wait for a molecule, so it can't exceed the collisions, and methods that all reach that limit may still differ on the barrier. Tunnelling, other conformers and a weakly bound molecule's free gliding are left out, so the spread isn't the whole error. These are single steps on an ideal face, and not rates of growth.", "celsius": [250, 400, 550], "pressures_Pa": {"precursor": 10, "co-reactant": 100}}, "surfaces": {"Cu(100)": {"is": "bare Cu(100)", "work_function_eV": {"r²SCAN+rVV10": 4.66}}, "HfO₂": {"is": "amorphous HfO₂ with 6.7 OH per nm²", "note": "This is one patch of 1.2 nm² of one glass, whose sites differ from each other and from other patches'.", "slab's_band_edges_from_the_vacuum_eV": {"r²SCAN+rVV10": {"highest_filled": -5.69, "lowest_empty": -1.4}, "HSE06-D3(BJ)": {"highest_filled": -6.39, "lowest_empty": -1.07}}}}, "precursor_on_the_clean_surfaces": {"Cu(100)": {"cell": "1.01 nm², 64 atoms before the gas, 4×4 k-points and 540 eV", "whole_molecule": {"held_by": "4 bonds between its Mo and the face's Cu, 2 bonds between its Cl and the face's Cu and 3 bonds between its O and the face's Cu", "shortest_distances_Å": {"its Mo to the face's Cu": 2.55, "its Cl to the face's Cu": 2.33, "its O to the face's Cu": 2.0}, "its_most_stretched_bond": "Mo–Cl, by 17%", "bader_charge_of_the_bound_molecule_e": -0.98, "binding_energy_eV": {"r²SCAN+rVV10": -2.1, "rev-vdW-DF2": -1.4, "optB88-vdW": -1.45, "spread": "0.70 eV (33%)"}, "vibrations": "calculated", "desorption": {"log10_prefactor_per_second_at_400_C": 17.0, "log10_rate_constant_per_second": {"r²SCAN+rVV10": [-2.1, 2.2, 4.9], "rev-vdW-DF2": [4.7, 7.4, 9.1], "optB88-vdW": [4.2, 7.0, 8.8], "spread": [6.8, 5.2, 4.2]}}}, "fastest_reaction_by_r²SCAN+rVV10_at_400_C": {"equation": "MoO₂Cl₂ → MoO₂Cl* + Cl* (one of its paths)", "doubts": ["Its top is the highest structure on the lowest way through all that DFT's search calculated, and may be no true saddle.", "Some of these results are doubtful; see the notes after them."], "sort": "scission of its Mo–Cl bond", "lengths_at_its_top_Å": {"Mo–Cl, parting": 2.93}, "bader_charge_of_the_gas's_atoms_at_its_end_e": -1.08, "barrier_eV": {"r²SCAN+rVV10": 0.12, "rev-vdW-DF2": 0.1, "optB88-vdW": 0.1, "spread": "0.02 eV (17%)"}, "reaction_energy_eV": {"r²SCAN+rVV10": -2.4, "rev-vdW-DF2": -1.64, "optB88-vdW": -1.67, "spread": "0.76 eV (32%)"}, "vibrations": "calculated", "log10_prefactor_per_second_at_400_C": 12.7, "notes_on_the_results": {"doubts": ["An approximate top stands in for its transition state, so its rate is rough. By r²SCAN+rVV10 at 400 °C its product mostly falls back, so its rate rests on the assumed further step, and would be higher if that is quicker, as when its parts move apart on the metal or one of them desorbs.", "Its reaction energy is that of a lower form of the product, to which no way was calculated."]}}, "other_reactions": [{"equation": "MoO₂Cl₂ → MoO₂Cl* + Cl* (one of its paths)", "doubts": ["Its top is the highest structure on the lowest way through all that DFT's search calculated, and may be no true saddle.", "Some of these results are doubtful; see the notes after them."], "r²SCAN+rVV10": {"reaction_energy_eV": -2.4}, "notes_on_the_results": {"doubts": ["At 400 °C its product mostly falls back.", "Its reaction energy is that of a lower form of the product, to which no way was calculated."]}}]}, "HfO₂": {"cell": "1.19 nm², 105 atoms before the gas, 1×1 k-points and 540 eV", "doubts": ["Some of these results are doubtful; see the notes after them."], "whole_molecule": {"held_by": "2 bonds between its Mo and the face's O, 1 bond between its O and the face's Hf, 1 hydrogen bond between its Cl and the face's H and 1 hydrogen bond between its O and the face's H", "shortest_distances_Å": {"its Mo to the face's O": 2.07, "its O to the face's Hf": 2.21, "its Cl to the face's H": 2.14}, "its_most_stretched_bond": "Mo–Cl, by 9%", "bader_charge_of_the_bound_molecule_e": -0.22, "binding_energy_eV": {"r²SCAN+rVV10": -1.92, "rev-vdW-DF2": -1.5, "optB88-vdW": -1.7, "HSE06-D3(BJ)": -1.88, "ωB97M-V": -1.86, "spread": "0.42 eV (22%)"}, "vibrations": "calculated", "desorption": {"log10_prefactor_per_second_at_400_C": 18.1, "log10_rate_constant_per_second": {"r²SCAN+rVV10": [0.8, 4.7, 7.1], "rev-vdW-DF2": [4.8, 7.8, 9.7], "optB88-vdW": [3.0, 6.4, 8.5], "HSE06-D3(BJ)": [1.3, 5.0, 7.4], "ωB97M-V": [1.4, 5.1, 7.5], "spread": [4.0, 3.1, 2.6]}}}, "fastest_reaction_by_r²SCAN+rVV10_at_400_C": {"equation": "O–H* + MoO₂Cl₂ → O–MoO₂Cl* + HCl", "doubts": ["Some of these results are doubtful; see the notes after them."], "sort": "exchange of its Cl with the face's O–H", "lengths_at_its_top_Å": {"O–H, parting": 1.37, "H–Cl, forming": 1.44, "Mo–O, forming": 1.89}, "barrier_eV": {"r²SCAN+rVV10": 0.59, "rev-vdW-DF2": 0.48, "optB88-vdW": 0.54, "HSE06-D3(BJ)": 0.46, "ωB97M-V": 0.71, "spread": "0.25 eV (42%)"}, "reaction_energy_with_the_by_product_in_the_gas_eV": {"r²SCAN+rVV10": -1.02, "rev-vdW-DF2": -0.77, "optB88-vdW": -0.89, "HSE06-D3(BJ)": -1.1, "ωB97M-V": -1.01, "spread": "0.33 eV (32%)"}, "the_same_with_the_product_settled_to_a_lower_form_which_the_rates_do_not_use_eV": {"r²SCAN+rVV10": -1.22, "rev-vdW-DF2": -0.93, "optB88-vdW": -1.05, "HSE06-D3(BJ)": -1.31, "ωB97M-V": -1.21, "spread": "0.38 eV (31%)"}, "desorption_barrier_of_the_by_product_eV": {"r²SCAN+rVV10": 0.36, "rev-vdW-DF2": 0.33, "optB88-vdW": 0.36, "HSE06-D3(BJ)": 0.38, "ωB97M-V": 0.28, "spread": "0.10 eV (28%)"}, "vibrations": "calculated", "log10_prefactor_per_second_at_400_C": 12.4, "notes_on_the_results": {"doubts": ["An approximate top stands in for its transition state, so its rate is rough.", "Its top is a saddle that a separate search of ours found, and wasn't converged again here."]}}, "other_reactions": [{"equation": "MoO₂Cl₂ → MoO₂Cl* + Cl*", "doubts": ["Some of these results are doubtful; see the notes after them."], "r²SCAN+rVV10": {"reaction_energy_eV": -1.87}, "notes_on_the_results": {"doubts": ["At 400 °C its product mostly falls back.", "One of its bonds parts where no saddle was located, so its saddle is that of another stage.", "Its saddle is very loose, or another motion's."]}}, {"equation": "O–H* + MoO₂Cl₂ → O–MoOCl₂(OH)*", "doubts": ["Some of these results are doubtful; see the notes after them."], "r²SCAN+rVV10": {"reaction_energy_eV": -1.96}, "notes_on_the_results": {"doubts": ["At 400 °C its product mostly falls back.", "Its reaction energy is that of a lower form of the product, to which no way was calculated."]}}], "notes_on_the_results": {"doubts": ["D3's coefficients for Mo switch near these structures, by a step of about 0.09 eV for each such atom, so HSE06-D3(BJ)'s values are less sure."]}}}, "co_reactant_on_the_clean_surface": {"Cu(100)": {"cell": "1.01 nm², 64 atoms before the gas, 4×4 k-points and 510 eV", "whole_molecule": {"held_by": "no bond or hydrogen bond, going by distances", "shortest_distances_Å": {"its H to the face's Cu": 1.81}, "its_most_stretched_bond": "H–H, by 6%", "bader_charge_of_the_bound_molecule_e": -0.02, "binding_energy_eV": {"r²SCAN+rVV10": -0.08, "rev-vdW-DF2": 0.05, "optB88-vdW": 0.08, "spread": "0.16 eV"}, "vibrations": "calculated", "desorption": {"log10_rate_constant_per_second": {"r²SCAN+rVV10": ["at once", "at once", "at once"], "rev-vdW-DF2": ["at once", "at once", "at once"], "optB88-vdW": ["at once", "at once", "at once"]}}}, "fastest_reaction_by_r²SCAN+rVV10_at_400_C": {"equation": "H₂ → H* + H*", "doubts": ["Some of these results are doubtful; see the notes after them."], "sort": "scission of its H–H bond", "lengths_at_its_top_Å": {"H–H, parting": 1.08}, "bader_charge_of_the_gas's_atoms_at_its_end_e": -0.6, "barrier_eV": {"r²SCAN+rVV10": 0.32, "rev-vdW-DF2": 0.39, "optB88-vdW": 0.46, "spread": "0.14 eV (44%)"}, "top_eV": {"r²SCAN+rVV10": 0.23, "rev-vdW-DF2": 0.44, "optB88-vdW": 0.54, "spread": "0.31 eV (135%)"}, "reaction_energy_eV": {"r²SCAN+rVV10": -0.64, "rev-vdW-DF2": -0.31, "optB88-vdW": -0.18, "spread": "0.46 eV (72%)"}, "vibrations": "calculated", "log10_prefactor_per_second_at_400_C": 12.0, "notes_on_the_results": {"doubts": ["By r²SCAN+rVV10 at 400 °C its H could return within a second, so its rate holds only if that H is carried off."]}}, "log10_rate_of_the_fastest_reaction_per_site_per_second": {"r²SCAN+rVV10": [2.3, 2.7, 2.9], "rev-vdW-DF2": [0.2, 1.1, 1.7], "optB88-vdW": [-0.7, 0.4, 1.1], "spread": [3.0, 2.3, 1.8]}}}, "co_reactant_on_what_the_precursor_leaves_at_250_C": {"HfO₂": {"the_fragment": "It's the product of O–H* + MoO₂Cl₂ → O–MoO₂Cl* + HCl. The fragment is taken as given. By r²SCAN+rVV10 at 250 °C and 10 Pa it forms at 10^4.2 s⁻¹ for each site. That first reaction has doubts of its own. An atom that is called the face's may be the fragment's.", "cell": "1.19 nm², 108 atoms before the gas, 1×1 k-points and 540 eV", "doubts": ["Some of these results are doubtful; see the notes after them."], "whole_molecule": {"held_by": "no bond or hydrogen bond, going by distances", "shortest_distances_Å": {"its H to the face's Hf": 3.26}, "bader_charge_of_the_bound_molecule_e": 0.0, "binding_energy_eV": {"r²SCAN+rVV10": -0.11, "rev-vdW-DF2": -0.09, "optB88-vdW": -0.12, "HSE06-D3(BJ)": -0.13, "ωB97M-V": -0.13, "spread": "0.04 eV (36%)"}, "vibrations": "calculated", "desorption": {"log10_prefactor_per_second_at_400_C": 12.9, "log10_rate_constant_per_second": {"r²SCAN+rVV10": [12.9, 12.9, 12.9], "rev-vdW-DF2": ["at once", 13.1, 13.0], "optB88-vdW": [12.8, 12.9, 12.8], "HSE06-D3(BJ)": [12.7, 12.8, 12.8], "ωB97M-V": [12.7, 12.8, 12.8], "spread": [null, 0.3, 0.2]}}}, "fastest_reaction_by_r²SCAN+rVV10_at_400_C": {"equation": "MoO₂Cl* + H₂ → MoHO₂* + HCl", "sort": "transfer of its hydrogen to the fragment's Cl", "lengths_at_its_top_Å": {"H–H, parting": 0.98, "H–Cl, forming": 1.57, "Mo–H, forming": 1.86}, "barrier_eV": {"r²SCAN+rVV10": 1.25, "rev-vdW-DF2": 1.19, "optB88-vdW": 1.25, "HSE06-D3(BJ)": 1.26, "ωB97M-V": 1.45, "spread": "0.26 eV (21%)"}, "top_eV": {"r²SCAN+rVV10": 1.14, "rev-vdW-DF2": 1.1, "optB88-vdW": 1.13, "HSE06-D3(BJ)": 1.13, "ωB97M-V": 1.32, "spread": "0.22 eV (19%)"}, "reaction_energy_with_the_by_product_in_the_gas_eV": {"r²SCAN+rVV10": 1.45, "rev-vdW-DF2": 1.33, "optB88-vdW": 1.4, "HSE06-D3(BJ)": 1.32, "ωB97M-V": 1.21, "spread": "0.24 eV (17%)"}, "desorption_barrier_of_the_by_product_eV": {"r²SCAN+rVV10": 0.41, "rev-vdW-DF2": 0.37, "optB88-vdW": 0.4, "HSE06-D3(BJ)": 0.39, "ωB97M-V": 0.15, "spread": "0.26 eV (63%)"}, "vibrations": "calculated", "log10_prefactor_per_second_at_400_C": 10.5}, "log10_rate_of_the_fastest_reaction_per_site_per_second": {"r²SCAN+rVV10": [-7.9, -5.2, -3.6], "rev-vdW-DF2": [-7.3, -4.9, -3.4], "optB88-vdW": [-7.6, -5.1, -3.5], "HSE06-D3(BJ)": [-7.6, -5.1, -3.5], "ωB97M-V": [-9.5, -6.6, -4.7], "spread": [2.2, 1.7, 1.3]}, "other_reactions": [{"equation": "MoO₂Cl* + H₂ → MoHOCl(OH)*", "r²SCAN+rVV10": {"top_eV": 1.35, "reaction_energy_eV": 0.51}, "notes_on_the_results": {"doubts": ["At 400 °C its product mostly falls back."]}}], "notes_on_the_results": {"doubts": ["D3's coefficients for Mo switch near these structures, by a step of about 0.09 eV for each such atom, so HSE06-D3(BJ)'s values are less sure."]}}}, "comparison": {"about": "These are calculated steps on ideal slabs, and no forecast of whether or where a film grows, even where the methods agree. A rule that we built on such steps called 22 of 50 published cases of selective deposition rightly (44%), where always saying “no selectivity” gets 25. What follows comes from the same states as the rates above. The precursor's uptake is how often an empty site gains it for at least a second. Where the bound molecule stays that long, every collision is assumed to count, less any that a calculated saddle before that state turns back. Otherwise it's the collisions times the chance of its likeliest reaction that leaves its central atom there. It has a range where a product can fall back or carry that atom off, or where the whole molecule, if it ignored its neighbours, would fill most sites but leaves within a second, as the further step that uses that state up takes a second or no time. Where r²SCAN+rVV10 has a by-product leave within that second, its calculated exit is the further step, and gives no range.", "log10_of_the_precursor's_uptake_on_Cu(100)_over_that_on_HfO₂": {"r²SCAN+rVV10": [0.0, -0.1, "-2.6 to 0.0"], "rev-vdW-DF2": ["-1.9 to 0.0", "-5.2 to 0.0", "-7.1 to 0.1"], "optB88-vdW": ["-1.7 to 0.0", "-5.0 to 0.0", "-7.0 to 0.0"], "spread": [1.9, 5.1, 4.5]}, "at_400_C": "By r²SCAN+rVV10, on Cu(100) the precursor is taken up by reacting (MoO₂Cl₂ → MoO₂Cl* + Cl* (one of its paths)), at very roughly 10^4 s⁻¹. On Cu(100) that uptake is an empty site's, but most sites hold the whole molecule, and so react at about 10^3 s⁻¹. On Cu(100) the top is approximate, so the rate is rough. On Cu(100) part of that reaction's way has no calculated top, so the rate may be too high. On HfO₂ the precursor is taken up by reacting (O–H* + MoO₂Cl₂ → O–MoO₂Cl* + HCl), at very roughly 10^4 s⁻¹. On HfO₂ the top is approximate, so the rate is rough. Its calculated uptake is within tenfold on the two by r²SCAN+rVV10, but left undecided between the two by rev-vdW-DF2 and optB88-vdW. It's over 1 s⁻¹ on both by r²SCAN+rVV10."}}